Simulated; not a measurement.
{"film": "amorphous In–Ga–Zn oxide (In:Ga:Zn = 10:1:1)", "defect": "an oxygen vacancy", "series": "Oxygen vacancies in amorphous In–Ga–Zn oxide (In:Ga:Zn = 10:1:1), from site to site", "method": "Plane-wave PAW DFT in our DFT code, at the one k-point (¼, ¼, ¼) and at the film's own fixed lattice. r²SCAN found the structures, with the middle of a smooth cutoff at 330 eV in the searches and then at 540 eV. HSE06, DD-PBE0 and HISS are single points at those structures, at 510 eV. DD-PBE0 has 1/ε∞ = 0.25 of exact exchange, by the film's calculated ε∞, and HISS is a double range-separated hybrid. An even number of electrons was relaxed without spin, and then tested for a lower magnetic state in r²SCAN, but in the hybrids only at saddles with a narrow gap. \"HSE06, relaxed\" is no single point, but has each structure converged again in HSE06. At each charge DFT relaxed starting structures about the site, and for a full shell that stayed there a learned potential proposed more. The lowest form at the site was taken, which needn't be the lowest in the cell. Where hops were searched, it then settled, step by step, into any lower minimum that it reaches with its electrons kept, either over less than 0.2 eV or, if that minimum is no hop away, by a way no higher than its lowest hop. Values are for the settled form unless they say otherwise. A vacancy lies at that O site of the perfect film which is left over when all O are matched to those by the least movement, so it can move while trapped electrons stay on some of the same metals. An ionised one often settles at another site, and its main level then includes that move. Annealing, which wasn't done, would let an ionised one find lower sites and the glass close up further about it, and so raise its levels. A formation energy has the Fermi level at the conduction edge, counts O from ½O₂ and H from ½H₂ at rest, and has Kumagai and Oba's correction for a charge's images. A level (q/q′) is the Fermi level at which those charges tie. Levels are counted from the same method's conduction edge in the perfect cell, with its atoms at rest, so a negative one is in the gap and a positive one in the band. That edge is at Γ, from a 2×2×2 mesh. Electrons that spread over more than a quarter of the atoms are the band's, and give no value. Atoms' shares and charges, lengths and harmonic wavenumbers are r²SCAN's. A free energy adds the ideal gas and three modes for each atom that comes or goes, and no other change in the film's vibrations or edges. To see whether the glass itself had relaxed, each full shell's form was undone, with any missing O put back in the best of up to 25 holes. A form one hop away wasn't, and may include such a gain. It's the end of one of the lowest few hops, and others may end lower. In, Ga and Zn count as bonded to O within 2.65, 2.35 and 2.5 Å, and to H within 2.45, 2.2 and 2.25. A bond to O is broken or made if it passes that by 0.15 Å on both sides. Coordinates are in Å from the O, the vacant site, the H or the middle of two H.", "film's_making": "The film is modelled by 7 cubic, periodic and stoichiometric cells of 177 atoms, with no surface and no hydrogen of their own. A learned potential cooled each from a melt, at 30 K/ps from 1,900 to 700 K, at no pressure. Most compositions were cooled more slowly, but those like this one then tend to crystallise. 1 more of this film's cells was dropped for beginning to crystallise. r²SCAN relaxed the cells to zero pressure, though a cube keeps a shear stress of about 1 GPa, and aged them: it put a vacancy (neutral, and +2) or a proton at each O, or a hydride beside each metal atom, relaxed, undid that and relaxed again, and kept any form that was over 0.04 eV lower with no O–O or metal–metal bond. A wider search can still find lower ones. A sputtered or ALD film isn't made so, and its structure may differ.", "known_errors": "At 34 sites r²SCAN's search was repeated with twice the effort and another seed. Of their 60 forms, 49 kept their energy within 0.05 eV. Seven came out lower, by up to 0.4 eV (about 30% of r²SCAN's gap), and four higher, by up to 0.75. Forms in five compositions were relaxed again in cells eight times as large, in r²SCAN at the lower cutoff and with no new search. Some bare vacancies then gave their electrons to the band, and fell by 0.4 to 1.5 eV (30% of r²SCAN's gap or more), so the small cell can hold forms that a film wouldn't. They were all three neutral ones whose filled level lay within 0.3 eV of the conduction edge, three of 13 from there to 0.7, and seven of nine at +1 within 0.6, but none of 13 deeper forms. With electrons kept at the defect, 39 levels moved by 0.05 eV (root mean square; 4% of that gap), and 81 formation energies by 0.06, but 20 others, in which more than five atoms move over 0.5 Å, by 0.18 (15%). At the same structures, 16 r²SCAN levels differed in VASP by 0.04 eV, and 40 formation energies by 0.07 (root mean squares; 3 and 5% of the gap). From each method's conduction edge, 29 levels lay on average 0.57 eV higher in r²SCAN than in the RPA with G₀W₀'s edge, and 0.40 higher in HSE06 (19 and 14% of G₀W₀'s gap). DD-PBE0's and HISS's differed from the RPA's by 2 and 5% of it (root mean squares), though their gaps are 17% wider. Where the ionised vacancy barely stays at its site, how far it settles depends on the search. ", "lab_check": "We found no measured thermodynamic level or formation energy of this defect in an amorphous film, so those and their trends with composition are unchecked. In crystalline ZnO, each method makes the vacancy deep, with no stable +1 charge, as is observed. Its filled level's depth there was 32% (1.0 eV) less than its absorption peak's energy in HSE06, which misses our bar of 0.8 eV, and 9 to 11% less in DD-PBE0 and HISS. With no bar set, 53 neutral vacancies' filled levels in amorphous InGaZnO₄ were compared with the mean optical depths of states in two sorts of transistor, which were put down to vacancies only by comparison with DFT. On average HSE06's were 17 and 31% too shallow, DD-PBE0's 36 and 13% too deep, and HISS's within 15%. HSE06's gap of amorphous InGaZnO₄ is 21% under measured ones, and DD-PBE0's and HISS's are 8 to 9% over.", "cell": {"atoms": "In60 Ga6 Zn6 O105", "side_Å": 13.31, "film's_density_g/cm³": 6.57}, "site": "cell 6, site 122 (Ga2Zn), an O that was chosen at random, apart from its cell's others", "that_O_in_the_perfect_film": {"its_metals_(and_how_many_O_each_has)": "Ga at 1.86 Å (4 O), Ga at 1.87 Å (4 O), Zn at 1.97 Å (4 O)", "Bader_charge_e": -1.31, "electron's_potential_energy_over_the_mean_at_O_eV": -0.31, "atoms_within_3.5_Å_xyz": "O 0.00 0.00 0.00; Ga 0.79 -1.08 -1.29; Ga 1.03 0.23 1.55; Zn -1.81 -0.38 0.67; O 0.46 -2.76 -0.59; O 0.64 -1.36 2.44; O 2.53 -0.38 -1.44; O 0.43 1.75 2.32; O -2.64 1.34 0.49; O 0.06 -0.82 -2.93; Ga -1.05 0.73 -2.93; O 0.46 1.83 -2.62; O 2.85 0.15 1.53; O 1.13 3.11 -0.35; O -2.54 -0.36 -2.31; In 2.40 1.86 -1.67"}, "cell's_gap_eV": {"r²SCAN": 1.04, "HSE06": 2.03, "DD-PBE0": 2.72, "HISS": 2.94, "HSE06, relaxed": 2.1}, "calculated_static_permittivity_in_the_correction": 14.6, "charges": [{"charge": "+2", "starting_structures": "29, of which 6 went to another place or bonding", "has_settled_at_another_O_site": {"its_metals_(and_how_many_O_each_has)": "Zn at 2.02 Å (5 O), Zn at 2.03 Å (5 O), In at 2.11 Å (6 O), In at 2.26 Å (7 O)", "Bader_charge_e": -1.28, "electron's_potential_energy_over_the_mean_at_O_eV": 0.29}, "from_the_chosen_site_Å": 5.28, "film's_change": {"furthest_move": "O by 2.49 Å", "move_over_0.5_Å": "9 O, 3 In, 1 Ga and 1 Zn", "bonds_broken": "8 In–O and 2 Zn–O", "bonds_made": "7 In–O, 2 Ga–O and 1 Zn–O"}, "atoms_within_3.5_Å_xyz": "O -0.86 1.76 -0.59; O 1.67 0.72 1.15; Zn 1.55 -1.22 0.91; In -0.83 0.39 -2.16; In 1.20 2.16 -0.37; Zn -1.25 -0.54 2.10; O 1.48 1.03 -2.24; O 0.45 -1.46 2.49; O 2.10 -2.02 -0.77; O -2.89 0.37 1.24; O -2.12 -2.15 1.20; O -2.75 -0.28 -1.74; O 0.01 -1.35 -3.04; In 1.96 -1.01 -2.63", "formation_energy_eV": {"r²SCAN": 1.49, "HSE06": 1.67, "DD-PBE0": 2.28, "HISS": 2.76, "HSE06, relaxed": 1.71}, "of_which_the_images'_correction_in_r²SCAN_eV": 0.26, "a_lower_form_one_hop_away": {"hop": "the vacancy moves", "barrier_in_r²SCAN_eV": 0.32, "formation_energy_eV": {"r²SCAN": 1.21, "HSE06": 1.31, "DD-PBE0": 1.93, "HISS": 2.39, "HSE06, relaxed": 1.32}}, "formation_energy_at_the_chosen_site,_before_it_settles_eV": {"r²SCAN": 1.83, "HSE06": 2.01, "DD-PBE0": 2.62, "HISS": 3.1, "HSE06, relaxed": 2.07}}, {"charge": "+1", "starting_structures": "4, of which 3 gave electrons to the conduction band", "trapped_electrons": {"of_the_highest_filled_level": "Ga with 3 O has 19% (and gains 0.36 e), Ga with 3 O has 16% (and gains 0.31 e)", "closest_of_those_metals": "Ga–Ga at 3.14 Å, against 3.13 in the perfect film"}, "film's_change": {"furthest_move": "O by 0.93 Å", "move_over_0.5_Å": "1 O", "bonds_broken": "1 Zn–O", "bonds_made": "1 Zn–O"}, "trapped_electrons'_Kohn–Sham_level_eV": {"r²SCAN": -0.34, "HSE06": -0.77, "DD-PBE0": -1.41, "HISS": -1.3, "HSE06, relaxed": -0.79}, "formation_energy_eV": {"r²SCAN": 4.12, "HSE06": 4.16, "DD-PBE0": 4.48, "HISS": 4.97, "HSE06, relaxed": 4.2}, "of_which_the_images'_correction_in_r²SCAN_eV": 0.11}, {"charge": "0", "starting_structures": "33, of which 9 gave electrons to the conduction band", "trapped_electrons": {"of_the_highest_filled_level": "Ga with 3 O has 19% (and gains 0.64 e), Ga with 4 O has 11% (and gains 0.34 e)", "closest_of_those_metals": "Ga–Ga at 2.67 Å, against 3.13 in the perfect film"}, "film's_change": {"furthest_move": "O by 0.99 Å", "move_over_0.5_Å": "3 O, 1 In and 1 Ga", "bonds_broken": "1 In–O and 1 Zn–O", "bonds_made": "1 In–O, 1 Ga–O and 1 Zn–O"}, "atoms_within_3.5_Å_xyz": "Ga 0.89 0.49 1.10; Ga 0.79 -0.89 -1.19; Zn -1.78 -0.60 0.90; O -0.07 -1.12 1.87; O 0.86 2.21 -0.08; O -2.50 1.11 0.51; O 0.44 -2.68 -0.64; O 0.46 1.69 2.41; O 0.12 -0.77 -2.91; O 2.60 -0.31 -1.56; O 2.71 0.12 1.49; Ga -1.03 0.73 -2.94; O 0.47 1.90 -2.70; O -2.53 -0.40 -2.33; In -0.72 3.20 -1.11", "trapped_electrons'_Kohn–Sham_level_eV": {"r²SCAN": 0.0, "HSE06": -0.34, "DD-PBE0": -0.95, "HISS": -0.67, "HSE06, relaxed": -0.64}, "formation_energy_eV": {"r²SCAN": 3.93, "HSE06": 3.91, "DD-PBE0": 3.94, "HISS": 4.58, "HSE06, relaxed": 3.88}, "a_lower_form_one_hop_away": {"hop": "the vacancy moves", "barrier_in_r²SCAN_eV": 2.46, "formation_energy_eV": {"r²SCAN": 3.25, "HSE06": 3.06, "DD-PBE0": 3.09, "HISS": 3.56, "HSE06, relaxed": 3.05}}}], "level_(+2/0)_from_the_conduction_edge_eV": {"r²SCAN": 1.22, "HSE06": 1.12, "DD-PBE0": 0.83, "HISS": 0.91, "HSE06, relaxed": 1.08}, "that_level_with_the_lower_forms_one_hop_away_eV": {"r²SCAN": 1.02, "HSE06": 0.88, "DD-PBE0": 0.58, "HISS": 0.58, "HSE06, relaxed": 0.86}, "stable_charge_at_the_conduction_edge,_before_any_hop": {"r²SCAN": "+2", "HSE06": "+2", "DD-PBE0": "+2", "HISS": "+2", "HSE06, relaxed": "+2"}, "those_methods_agree_on_it": true, "levels_with_every_charge_at_the_chosen_site_eV": {"(+2/0)": {"r²SCAN": 1.05, "HSE06": 0.95, "DD-PBE0": 0.66, "HISS": 0.74, "HSE06, relaxed": 0.91}, "(+2/+1)": {"r²SCAN": 2.29, "HSE06": 2.15, "DD-PBE0": 1.86, "HISS": 1.86, "HSE06, relaxed": 2.13}, "(+1/0)": {"r²SCAN": -0.19, "HSE06": -0.25, "DD-PBE0": -0.54, "HISS": -0.39, "HSE06, relaxed": -0.32}}, "correlation_energy_U_there,_the_second_electron's_level_less_the_first's_eV": {"r²SCAN": -2.48, "HSE06": -2.41, "DD-PBE0": -2.4, "HISS": -2.26, "HSE06, relaxed": -2.46}, "notes": ["At charge +1, in r²SCAN, the highest filled level lies over the conduction edge or within 0.6 eV of it, so in a larger cell the band may take its electrons.", "At charge 0, in r²SCAN, the highest filled level lies over the conduction edge or within 0.3 eV of it, so in a larger cell the band may take its electrons.", "At charge 0, r²SCAN's search found a way under 0.2 eV high on which it gives electrons to the conduction band."], "note_on_the_runs": "A run of rough relaxations has up to four, with the time of all and the steps of the longest.", "run_times": ["rough r²SCAN relaxations of a search, in our DFT code, 32 runs (176 to 177 atoms): 35 to 678 s each on 8 vCPUs (AMD EPYC, Intel Xeon).", "relaxations with a learned potential, and not DFT, 2 runs (176 atoms): 7 to 23 s each on one shared H100.", "rough r²SCAN relaxations of a search, in our DFT code, 18 runs (176 to 177 atoms): 181 to 1,526 s each on 4 vCPUs (AMD EPYC, Intel Xeon).", "r²SCAN relaxation and single point, in our DFT code, 5 runs (176 to 177 atoms): 252 to 431 s each on 8 vCPUs (AMD EPYC, Intel Xeon).", "single points in HSE06, DD-PBE0, HISS, with the search for lower states, in our DFT code, 4 runs (176 atoms): 43 to 157 s each on one H100.", "HSE06 relaxation and single point, in our DFT code, 4 runs (176 atoms): 23 to 62 s each on one H100.", "the molecule O₂ in each method, in our DFT code (2 atoms): 82 s on one H200.", "r²SCAN force constants by finite differences, in our DFT code (177 atoms): 211 s on 8 vCPUs (AMD EPYC).", "r²SCAN relaxation and single point, in our DFT code (177 atoms): 12 s on one H200.", "single points in HSE06, DD-PBE0, HISS, with the search for lower states, in our DFT code (177 atoms): 38 s on one H200.", "HSE06 relaxation and single point, in our DFT code (177 atoms): 21 s on one H200.", "single points in r²SCAN, HSE06, DD-PBE0, HISS, with the search for lower states, in our DFT code (177 atoms): 131 s on one H200.", "single points in HSE06, with the search for lower states, in our DFT code (177 atoms): 39 s on one H200."]}